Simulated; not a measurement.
{"formula": "Ta5Ir4Au", "space_group": "P4/mmm", "property": "Mössbauer parameters", "of": {"nucleus": "193Ir"}, "method": {"name": "r²SCAN", "program": "dft", "known_error": "These runs use's own PAW data, which differ from the ground state's."}, "notes": ["Spin–orbit coupling is left out, which can move the gradients at and beside Ta, Ir and Au. In our tests it moved some heavy elements' by next to nothing, and Bi's in Bi₂Se₃ by over half."], "caution": "Some of these results are doubtful; see the notes after them.", "values": {"sites": {"Ir1": {"isomer_shift_mm_per_s": 0.91, "quadrupole_splitting_mm_per_s": 0.4, "Vzz_1e21_V_per_m2": 2.59, "asymmetry": 0, "Vzz_axis": "along c"}, "Ir2": {"isomer_shift_mm_per_s": 0.93, "quadrupole_splitting_mm_per_s": -0.63, "Vzz_1e21_V_per_m2": -4.06, "asymmetry": 0, "Vzz_axis": "along c"}}, "mean_isomer_shift_mm_per_s": 0.92}, "structure": {"cell": {"a": 2.863, "c": 19.676}, "sites": [["Ta", "1a", 0, 0, 0], ["Ta", "2g", 0, 0, 0.196], ["Ta", "2g", 0, 0, 0.391], ["Ir", "2h", 0.5, 0.5, 0.0974], ["Ir", "2h", 0.5, 0.5, 0.2945], ["Au", "1d", 0.5, 0.5, 0.5]], "relaxed_in": "r²SCAN", "starting_structure": "a calculated one from the Alexandria database"}, "ground_state": {"method": "r²SCAN", "program": "dft", "energy_above_hull_meV_per_atom": 34, "magnetic_order": "none"}, "notes_on_the_results": {"notes": ["The parameters are for atoms at rest. Velocities are for the γ ray of 73 keV. The splitting has the sign of eQVzz, for the ground level's tabulated quadrupole moment Q of +751 mb (Stone, IAEA, INDC(NDS)-0833, 2021). A site's number counts its element's sites in the structure's order.", "At Ir2, a coarser mesh of k-points changes the quadrupole splitting by 0.04 mm/s.", "By Löwdin's projections in the DFT code, Ir1's d orbitals hold 7.92 electrons, and dxy + dx²−y² − (dxz + dyz)/2 − dz² is 0.00, with z along the axis of Vzz; Ir2's d orbitals hold 7.89 electrons, and dxy + dx²−y² − (dxz + dyz)/2 − dz² is +0.03, with z along the axis of Vzz. These counts move charge from anions to cations, so they compare only between sites with like neighbours, and to about 0.03 electron. A positive imbalance makes Vzz more positive, but uneven p orbitals, which aren't counted, often outweigh it.", "The isomer shift is against Ir metal, from the density at the nucleus by a straight line that is fitted to the measured shifts of 7 sites. So few sites make the known error itself unsure, and five of them are complex ions, which we calculated in salts of our own choice."]}, "run_times": {"this_property": ["r²SCAN single point with electric field gradients (10 atoms, 2,352 k-points): 3.5 min on 4 vCPUs (Intel Xeon).", "r²SCAN single point with electric field gradients on a coarser k-mesh as a check (10 atoms, 1,156 k-points): 39 s on 4 vCPUs (Intel Xeon).", "r²SCAN single point (10 atoms, 576 k-points): 30 s on 4 vCPUs (AMD EPYC).", "Together these used 19 vCPU-minutes."]}}